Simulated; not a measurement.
{"formula": "Zr3Zn3Al", "space_group": "Imm2", "property": "magnetic ground state among collinear orders", "method": {"name": "r²SCAN", "program": "dft", "known_error": "On metals with no moment on V to Ni or in an f shell in our tests, it told rightly whether a magnet has a net moment or is an antiferromagnet in 4 of 7, gave moments to 7 of 18 that have no magnetic order, and made weak magnets' moments several times too large. Its competing phases and elements may have used any of our builds. Put on one zero, their energies agreed within 0.13 meV per atom in nine of ten, but about one magnetic run in fifty ended in another state."}, "notes": ["The moments are spins alone, and a site's is that within a sphere whose radius is about 0.4 of its atom's shortest bond.", "A label such as Zr1 counts that element's sites, in the structure's order."], "caution": "Some of these results are doubtful; see the notes after them.", "values": {"magnetic_order": "ferromagnetic", "kind_of_order_is_decided_in_this_method": false, "net_moment_μB_per_formula_unit": 0.89, "magnetisation_T": 0.081, "site_moments_μB": {"Zr1": 0.23, "Zr2": 0.23}, "spin_polarisation_at_fermi_level_percent": -16, "list_of_orders": [{"order": "spins opposed in none of the Zr1–Zr1 pairs at 3.30 Å and all of the Zr1–Zr2 pairs at 7.37 Å", "energy_meV_per_magnetic_atom": -1.2}, {"order": "parallel spins", "energy_meV_per_magnetic_atom": 0}, {"order": "spins opposed in all of the Zr1–Zr1 pairs at 3.30 Å (0.2 μB on only half of the Zr)", "energy_meV_per_magnetic_atom": 3.2}]}, "structure": {"cell": {"a": 3.294, "b": 4.213, "c": 18.446}, "sites": [["Zr", "2a", 0, 0, 0], ["Zr", "2a", 0, 0, 0.3994], ["Zr", "2b", 0, 0.5, 0.1969], ["Zn", "2a", 0, 0, 0.558], ["Zn", "2a", 0, 0, 0.8399], ["Zn", "2b", 0, 0.5, 0.6307], ["Al", "2b", 0, 0.5, 0.7655]], "relaxed_in": "r²SCAN", "starting_structure": "a calculated one from the Alexandria database"}, "ground_state": {"method": "r²SCAN", "program": "dft", "energy_above_hull_meV_per_atom": 56}, "notes_on_the_results": {"notes": ["By their coarse meshes of k-points, the list's energies can be several meV off.", "The polarisation is averaged over about 0.1 eV, and is negative since it favours the minority spin.", "The magnetic order is undecided, since the lowest states are too close to rank with confidence. One of them has opposed spins and no net moment, and the values are for another. DFT often gives a metal weak moments that the real one lacks, so this one's may not be real.", "No state is clearly lower than this one, of those found from 11 collinear starts. The list's distances and energies, per magnetic atom, are from rougher runs with fewer k-points, on the structure relaxed from parallel spins. With the two compared states relaxed and with the full k-points, the best other state lies 0.1 meV per magnetic atom lower. That is so slight that parallel spins are shown by convention. The list leaves out the state without moments, which lies at +5.6. The atoms that count as magnetic here are 2/3 of the Zr."]}}